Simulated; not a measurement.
{"formula": "YRuRhSn", "space_group": "F-43m", "property": "Bader charges", "method": {"name": "r²SCAN, with Bader's analysis of the density", "program": "our DFT code", "known_error": "In our tests on over 100 crystals, our DFT code's and VASP's mean charges of an element differed by 0.01 e in the median, and by about 0.3 e at most, in perchlorates, where our DFT code's match a calculation with all the electrons."}, "notes": ["A Bader charge is not an oxidation state: in a salt it's usually smaller, and in an alloy it also counts how the atoms share the space.", "Our own script averages the atoms' charges, and gives any maximum of the density on a bond between two like atoms of a non-metal or metalloid to those atoms.", "Electrons between the atoms, as in an electride, count as an atom's unless the density has a maximum there.", "The values leave out spin–orbit coupling."], "structure": {"cell": {"a": 6.576}, "sites": [["Y", "4a", 0, 0, 0], ["Ru", "4c", 0.25, 0.25, 0.25], ["Rh", "4d", 0.75, 0.75, 0.75], ["Sn", "4b", 0.5, 0.5, 0.5]], "relaxed_in": "r²SCAN", "starting_structure": "a calculated one from the Alexandria database"}, "values": {"mean_charges_e": {"Y": 1.59, "Ru": -0.88, "Rh": -0.97, "Sn": 0.26}, "mean_basin_volumes_Å3": {"Y": 13.0, "Ru": 19.9, "Rh": 19.8, "Sn": 18.3}}, "ground_state": {"method": "r²SCAN", "program": "our DFT code", "energy_above_hull_meV_per_atom": 76, "magnetic_order": "none"}, "run_times": {"this_property": ["Our DFT code, r²SCAN single point with Bader charges (4 atoms, 14×14×14 k-mesh): 13 s on 4 vCPUs (AMD EPYC)."]}}